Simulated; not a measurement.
{"formula": "Ba2NbO4", "space_group": "I4/mmm", "property": "relaxed structure and formation energy", "method": {"name": "r²SCAN", "program": "dft", "known_error": "On oxides and halides in our tests, it missed measured formation enthalpies by 0.07 eV per atom and volumes by 1% on average. Its competing phases and elements may have used any of our builds. Put on one zero, their energies agreed within 0.13 meV per atom in nine of ten, but about one magnetic run in fifty ended in another state."}, "notes": ["A learned potential took the relaxation's first steps, and DFT finished it. No distortion of lower symmetry was looked for, except any that an order of spins or orbitals brings, so the crystal may be unstable against one.", "The hull is built from a list of measured and predicted phases of these elements, in the same method. Most of those were relaxed by a learned potential and then loosely by DFT, which in a few left the potential's cell as it was.", "In our tests the cohesive energies of 22 transition metals missed by 0.4 eV per atom on average, and a compound carries its elements' errors in proportion.", "The states at the Fermi level are averaged over about 0.1 eV.", "A label such as O1 counts that element's sites, in the structure's order.", "The formation energy is relative to bcc Ba, bcc Nb and O₂ molecules.", "Without a U, r²SCAN can turn an insulating oxide or halide with moments into a metal.", "r²SCAN can give a metal moments that are too large, or that the real one lacks, and can choose the wrong order."], "structure": {"cell": {"a": 4.094, "c": 13.45}, "sites": [["Ba", "4e", 0, 0, 0.3535], ["Nb", "2a", 0, 0, 0], ["O", "4c", 0, 0.5, 0], ["O", "4e", 0, 0, 0.1543]], "relaxed_in": "r²SCAN", "before_relaxation": {"source": "a calculated one from the Alexandria database", "space_group": "I4/mmm", "cell": {"a": 4.16, "c": 13.521}, "sites": [["Ba", "4e", 0, 0, 0.3544], ["Nb", "2a", 0, 0, 0], ["O", "4c", 0, 0.5, 0], ["O", "4e", 0, 0, 0.1544]]}}, "values": {"formation_energy_eV_per_atom": -3.021, "energy_above_hull_meV_per_atom": 6, "cohesive_energy_eV_per_atom": 6.15, "band_gap_eV": 0.0, "states_at_fermi_level_per_eV_per_atom": 0.3, "unenhanced_sommerfeld_coefficient_mJ_per_K2_per_mol_of_atoms": 0.7, "density_g_per_cm3": 6.36, "volume_Å3_per_atom": 16.11, "magnetic_order": "antiferromagnetic", "kind_of_order_is_decided_in_this_method": true, "net_moment_μB_per_formula_unit": 0.0, "dimensions_of_bonding": 3, "is_polar": false, "nearest_neighbours_Å": {"Nb–O": 2.05, "Ba–O": 2.68}, "neighbours": {"Ba": "9 O (1 at 2.68, 4 at 2.84 and 4 at 2.90 Å)", "Nb": "6 O (4 at 2.05 and 2 at 2.08 Å) [NbO₆ octahedron]", "O1": "2 Nb at 2.05 Å (180° apart) and 4 Ba at 2.84 Å", "O2": "1 Nb at 2.08 Å and 5 Ba (1 at 2.68 and 4 at 2.90 Å)"}, "shortest_distances_of_other_pairs_Å": {"Ba–Nb": 3.5, "Ba–Ba": 3.94}, "lowest_mixture_of_other_formulas": [{"formula": "Ba6Nb2O11", "space_group": "P1", "share_of_atoms": 0.603, "formation_energy_eV_per_atom": -3.081, "structure_is_by_analogy": true}, {"formula": "Ba3Nb2O7", "space_group": "I4/mmm", "share_of_atoms": 0.381, "formation_energy_eV_per_atom": -3.067, "structure_is_from": "OQMD"}, {"formula": "Nb", "share_of_atoms": 0.016}], "energy_above_that_mixture_meV_per_atom": 6}, "notes_on_the_results": {"notes": ["Through its 9 O, Ba shares faces with 5 Ba and 4 Nb, edges with 4 Ba, and corners with 8 Ba and 1 Nb. Through its 6 O, Nb shares faces with 8 Ba, and corners with 2 Ba and 4 Nb (Nb–O–Nb 180°).", "Learned potentials relaxed some other structures of this formula and put them higher, and DFT didn't calculate them. The nearest is in space group P2_1/c, and is estimated to lie about 115 meV per atom higher.", "The relaxed crystal is itself among the listed phases, one from Alexandria."]}, "run_times": {"relaxation_and_ground_state": ["The learned potential PET-MAD, first guess at the structure, which DFT may not use (7 atoms): 12 s on 4 vCPUs (AMD EPYC).", "r²SCAN single point, 16 runs: from 3 s (7 atoms, 100 k-points, spin-polarised) to 66 s (14 atoms, 400 k-points, spin-polarised) on 4 vCPUs, summing to 4.2 min.", "r²SCAN single point (14 atoms, 144 k-points, spin-polarised, light settings): 7 s on 16 vCPUs (Intel Xeon).", "r²SCAN relaxation (7 atoms, 400 k-points, spin-polarised, 6 steps): 33 s on 4 vCPUs (Intel Xeon Platinum 8175M).", "r²SCAN relaxation (14 atoms, 200 k-points, spin-polarised, 6 steps): 14 s on 16 vCPUs (AMD EPYC).", "r²SCAN single point (14 atoms, 64 k-points, spin-polarised, light settings): 36 s on 16 vCPUs (AMD EPYC).", "r²SCAN single point with band energies (14 atoms, 400 k-points, bands at 123 k-points, spin-polarised): 36 s on 4 vCPUs (AMD EPYC 9R45).", "Together these used 37 vCPU-minutes."]}}